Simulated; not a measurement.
{"formula": "Cr3Nb(PO4)6", "space_group": "R3", "property": "band gap and magnetic moments under pressure", "method": {"name": "r²SCAN+U (U = 1 eV on Cr), from cells of slightly less and more volume with the shape and atoms relaxed, at 0 K", "program": "dft", "known_error": "In our tests of r²SCAN on nine mostly stiff crystals without moments, the gap's dE/d ln V was on average 1.0 eV from the measured one and its dE/dP 7 meV per GPa, though a soft crystal's error per GPa can be many times that, and those tests say nothing of a magnet's slopes."}, "notes": ["The remaining notes are on the crystal's structure and ground state.", "r²SCAN+U can choose the wrong magnetic order, or give one to a crystal that really has none."], "caution": "Some of these results are doubtful; see the notes after them.", "values": {"gap_slope_with_pressure_meV_per_GPa": null, "gap_slope_with_log_volume_eV": null, "least_direct_gap_slope_with_log_volume_eV": null, "log_moment_slope_with_log_volume": 1.12, "hydrostatic_bulk_modulus_GPa": 57.1}, "structure": {"cell": {"a": 8.313, "c": 21.747}, "sites": [["Cr", "3a", 0, 0, 0], ["Cr", "3a", 0, 0, 0.2137], ["Cr", "3a", 0, 0, 0.5041], ["Nb", "3a", 0, 0, 0.721], ["P", "9b", 0.0061, 0.2879, 0.6067], ["P", "9b", 0.011, 0.7287, 0.1105], ["O", "9b", -0.0135, 0.7996, 0.7703], ["O", "9b", 0.018, 0.8232, 0.0494], ["O", "9b", 0.0641, 0.2142, 0.2612], ["O", "9b", 0.0753, 0.2112, 0.5558], ["O", "9b", 0.1479, 0.4716, 0.3338], ["O", "9b", 0.1546, 0.4919, 0.6144], ["O", "9b", 0.1928, 0.7322, 0.8292], ["O", "9b", 0.2028, 0.7545, 0.123]], "relaxed_in": "r²SCAN+U (U = 1 eV on Cr)", "starting_structure": "a calculated one from the Alexandria database"}, "ground_state": {"method": "r²SCAN+U", "program": "dft", "energy_above_hull_meV_per_atom": 55, "band_gap_eV": 0.05, "magnetic_order": "ferromagnetic"}, "notes_on_the_results": {"notes": ["With 1% less and more volume (steps of 0.01 in ln V), and the shape and atoms relaxed, in the same magnetic order, the pressure changes by +0.58 and −0.56 GPa, which is a bulk modulus of 57.1 GPa. Each 1% of volume changes a by 0.31% and c by 0.39%.", "The r²SCAN+U gap falls under 0.05 eV, which counts as none, when stretched, so no slope is given. From the squeezed cell to the stretched one, the conduction bands begin 0.060, 0.052 and 0.043 eV above the top of the valence bands.", "The integral of the spin density's size, which is 0.22 μB per atom, changes by −1.03% when squeezed and by +1.21% when stretched, so d ln m/d ln V is 1.12. The net moment doesn't change.", "Its elastic constants didn't settle whether the structure is mechanically stable, and these results are for it with its symmetry kept.", "The remaining notes are on the crystal's structure and ground state.", "The Cr ions lie on a symmetry axis and, by a rough count from the net moment, may have their d level partly filled, and no run started from a Jahn–Teller distortion that alternates from ion to ion. So r²SCAN+U could have missed a gap that needs such a distortion, or an order of the orbitals or charges.", "In our tests on oxides of tetravalent or pentavalent Cr, so narrow a gap in r²SCAN with a U was typically a quarter of HSE06's. So it may be several times too narrow, though the only one that we could set against measurement was too wide."]}, "run_times": {"this_property": ["r²SCAN+U relaxation in a fixed cell, 5 runs (34 atoms, 6×6×6 k-mesh, spin-polarised): from 2.1 min (4 steps) to 5.0 min (7 steps) on 16 vCPUs, summing to 16 min.", "r²SCAN+U single point with band energies, 3 runs (34 atoms, 6×6×6 k-mesh, spin-polarised): from 1.9 min (bands at 97 k-points) to 2.0 min (bands at 96 k-points) on 16 vCPUs (AMD EPYC), summing to 5.7 min.", "Together these used 5.8 vCPU-hours."]}}